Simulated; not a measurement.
{"formula": "TlPbO(AsO4)", "space_group": "C2/c", "property": "orbital make-up of the electronic states", "method": {"name": "r²SCAN, with Löwdin's projections of the states", "program": "our DFT code", "known_error": "In our tests on 61 crystals, our DFT code and VASP agreed within 0.05 eV on a centre and 1 point on a share nine times in ten, but another choice of orbitals often changes a share by 10 to 60% of itself, and typically moves a centre by 0.1 eV, or by 0.3 for an early metal's d and 0.7 for a metal's p."}, "notes": ["Our DFT code projects the states on free atoms' orbitals, made orthogonal by Löwdin's method, and our own script averages over energy, so counts and shares are approximate.", "A shell's centre is the mean energy of the middle 80% of its filled states, over all its element's atoms, and its marks are the means around their 10% and 90% points. Its count includes its share of the bonds, so a formally empty shell has one too.", "What a shell has below the lowest energy that is counted, as in the 2s bands of N, O and F, is left out, so its count can be short.", "Energies are from the valence-band top, and states are counted down to −12 eV, or −17 for Tl 6s, Pb 6s and As 4s. A shell may have gaps between its marks, so its centre is a mean and needn't be a level. Weight in a distant band can pull a mark far out, and the centre too.", "The shares of the highest filled and the lowest empty state are means over any states that are degenerate with them. Those within 0.3 eV can differ, since a flatter band nearby can outweigh that state.", "The rest of the states lies in shells that aren't named, such as most elements' outer s, or in no orbital, as between the atoms.", "These states are calculated without spin–orbit coupling, which would split Pb 6p and Tl 6p.", "The remaining notes are on the crystal's structure and ground state.", "The gap in r²SCAN is typically 20 to 30% too narrow, by our tests."], "structure": {"cell": {"a": 7.133, "b": 10.017, "c": 7.215, "beta": 112.19}, "sites": [["Tl", "4a", 0, 0, 0], ["Pb", "4e", 0, 0.327, 0.25], ["As", "4e", 0, 0.6789, 0.25], ["O", "4e", 0, 0.095, 0.25], ["O", "8f", 0.1153, 0.223, 0.6296], ["O", "8f", 0.1642, 0.4178, 0.9308]], "relaxed_in": "r²SCAN", "starting_structure": "a calculated one from the Alexandria database"}, "values": {"filled_shells": {"Tl 6s": {"electrons_per_atom": 0.8, "centre_eV": -5.13, "lower_mark_eV": -7.5, "upper_mark_eV": -2.5}, "Tl 6p": {"electrons_per_atom": 0.7, "centre_eV": -3.49, "lower_mark_eV": -7.2, "upper_mark_eV": -1.4}, "Pb 6s": {"electrons_per_atom": 1.9, "centre_eV": -4.87, "lower_mark_eV": -6.9, "upper_mark_eV": -0.2}, "Pb 6p": {"electrons_per_atom": 0.8, "centre_eV": -2.66, "lower_mark_eV": -5.4, "upper_mark_eV": -1.1}, "As 4s": {"electrons_per_atom": 0.6, "centre_eV": -8.12, "lower_mark_eV": -9.4, "upper_mark_eV": -6.6}, "As 4p": {"electrons_per_atom": 1.2, "centre_eV": -4.37, "lower_mark_eV": -5.8, "upper_mark_eV": -2.9}, "O 2p": {"electrons_per_atom": 4.9, "centre_eV": -2.21, "lower_mark_eV": -5.9, "upper_mark_eV": -0.5}}, "shares_within_0.3_eV_of_the_valence_band_top_percent": {"O 2p": 76, "Pb 6s": 18, "Pb 6p": 1, "Tl 6s": 1, "the rest": 3}, "shares_within_0.3_eV_of_the_conduction_band_bottom_percent": {"Tl 6s": 38, "O 2p": 31, "Pb 6p": 10, "As 4s": 2, "Pb 6s": 2, "As 4p": 2, "Tl 6p": 1, "the rest": 13}, "shares_of_the_highest_filled_state_percent": {"O 2p": 79, "Pb 6s": 14, "Tl 6s": 1, "Pb 6p": 1, "the rest": 5}, "shares_of_the_lowest_empty_state_percent": {"Tl 6s": 38, "O 2p": 32, "Pb 6p": 8, "Pb 6s": 4, "As 4s": 4, "As 4p": 1, "the rest": 12}}, "ground_state": {"method": "r²SCAN", "program": "our DFT code", "energy_above_hull_meV_per_atom": 0, "magnetic_order": "none"}, "run_times": {"this_property": ["Our DFT code, r²SCAN single point with density of states (16 atoms, 100 k-points, 900-point k-mesh for the density of states): 52 s on 16 vCPUs (Intel Xeon)."]}}